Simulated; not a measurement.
{"material": "amorphous In₃₇Sn₃₂Ga₃₁ oxide", "family": "amorphous oxide semiconductors", "design": {"base": "In", "second": "Sn", "second_percent": 32, "third": "Ga", "third_percent": 31, "fourth": null, "fourth_percent": 0}, "nominal_atomic_percent": {"Ga": 11.65, "In": 13.91, "O": 62.41, "Sn": 12.03}, "method": "One cell of this glass, which learned potentials quenched from the melt and DFT then relaxed. One cell's values scatter about the glass's. Springs kept the hot anions from pairing. So fast a quench leaves more disorder than a real glass has, and the composition may really crystallise or unmix. VASP then calculated the cells in r²SCAN+rVV10 at one k-point, without spin. A cell counts as relaxed if no force is over 0.15 eV/Å. A learned potential proposes how the ions follow a strain or a field, and directions in which it slides are pinned. That can leave one cell's modulus a fifth too high. The moduli are Voigt's averages, an upper bound. Neighbours are counted within 1.32 times the cation's usual distance to its three nearest anions, and their means are over the cations. The mean bond length averages each kind of bond's median. The formation energy is from the elements' crystals and molecules, whose runs had their own cutoff and k-meshes, with no correction. The electrons' responses are plain r²SCAN's. ε∞ is from our DFT code, by perturbation theory on a 3×3×3 mesh, with the cells as VASP had relaxed them. The ions' part of κ is VASP's, with Born charges from a finite field at one k-point. The spectrum is VASP's, of independent electrons on a 3×3×3 mesh, with the empty bands raised by HSE06's shift. Tauc's line is fitted where α is 30,000 to 200,000 per cm, and no gap is given where it ends well below the cells' lowest transitions. The index is at 633 nm, from our DFT code's ε∞, with that spectrum's dispersion.", "check_against_measurements": {"summary": "Against measurements on dense films and bulk glasses of oxides and oxynitrides, this method's mean error, and its root-mean-square error in a change, were: density 1% low and 5% (45 cases); Young's modulus 18% low and 21% (29 cases); index 1% high and 3% (34 cases); dielectric constant κ 3% low and 37% (76 cases); Tauc gap 13% low and 23% (31 cases, and 1 with no value). Over amorphous materials of all sorts, they were 1% high and 2% for 50 bond lengths, and 1% high and 13% for 53 coordination numbers. No formation energy or thermal conductivity was compared. Those cases had ε∞ from VASP's finite field at one k-point, so the index and κ with our DFT code's ε∞ haven't been compared with measurements.", "properties": {"density": {"bar": "met", "least_change_taken_as_resolved": "12%"}, "Young's modulus": {"bar": "missed, with an error in a change of 21% (23% among films), against a bar of 11% and 64% for predicting no change", "least_change_taken_as_resolved": "26%"}, "refractive index": {"bar": "missed, with an error in a change of 4.1% among films, against a bar of 3.5% and 19% for predicting no change", "least_change_taken_as_resolved": "7%"}, "dielectric constant κ": {"bar": "missed, with an error in a change of 37% (45% among films), against a bar of 15% and 90% for predicting no change", "least_change_taken_as_resolved": "57%"}, "mean bond length": {"bar": "missed, with an error in a change of 2.7% among films, against a bar of 2% and 22% for predicting no change", "least_change_taken_as_resolved": "4%"}, "mean coordination number": {"bar": "missed, with an error in a change of 13% (15% among films), against a bar of 10% and 69% for predicting no change", "least_change_taken_as_resolved": "17%"}}}, "atoms_in_the_cell": {"Ga": 12, "In": 14, "O": 63, "Sn": 12}, "density_g_per_cm3": 6.198, "youngs_modulus_gpa": 102.758, "mean_coordination": 5.289, "mean_bond_length_angstrom": 2.04, "formation_energy_ev_per_atom": -1.811, "static_dielectric_constant": 16.347, "refractive_index": 2.092, "bulk_modulus_gpa": 102.223, "shear_modulus_gpa": 38.559, "electronic_dielectric_constant": 4.146, "hse06_gap_between_levels_at_gamma_ev": 2.409, "failures": [], "structure_from_the_learned_potential": {"cubic_cell_side_angstrom": 10.967, "positions_angstrom": {"Ga": [[3.474, 6.365, 5.067], [10.956, 6.102, 9.047], [6.563, 9.506, 1.232], [4.916, 4.05, 10.378], [2.435, 5.473, 2.459], [10.929, 9.326, 1.983], [3.023, 3.378, 4.96], [2.22, 0.287, 3.183], [8.685, 7.623, 7.129], [5.854, 6.448, 1.268], [0.082, 7.179, 3.709], [3.723, 10.684, 10.489]], "In": [[1.156, 7.862, 6.742], [3.45, 8.477, 2.73], [6.491, 8.41, 4.592], [5.277, 3.398, 2.631], [8.74, 0.091, 7.754], [10.873, 3.168, 3.099], [9.79, 1.201, 0.298], [4.489, 9.442, 7.311], [6.046, 6.485, 8.001], [8.356, 4.24, 0.422], [0.635, 9.696, 9.853], [10.885, 4.698, 5.919], [3.442, 7.343, 10.356], [6.963, 2.794, 8.138]], "O": [[9.68, 10.072, 3.16], [5.247, 8.196, 1.387], [3.62, 4.857, 3.902], [8.921, 2.426, 7.417], [4.535, 7.652, 4.302], [4.248, 6.075, 6.812], [2.775, 9.149, 6.146], [6.676, 1.862, 3.583], [0.425, 4.245, 7.961], [9.668, 5.482, 10.179], [8.5, 0.605, 4.954], [7.866, 7.419, 8.772], [1.04, 9.557, 7.908], [6.226, 4.581, 8.814], [1.173, 4.33, 1.765], [8.059, 8.987, 0.351], [3.395, 3.42, 6.791], [3.97, 10.906, 8.674], [6.148, 5.26, 2.65], [9.987, 5.908, 4.483], [7.294, 4.443, 5.09], [10.895, 10.456, 0.597], [7.066, 0.619, 8.79], [3.941, 10.639, 3.514], [2.827, 1.344, 10.454], [9.591, 1.744, 2.297], [8.369, 2.551, 10.193], [1.736, 9.61, 2.476], [7.531, 6.144, 0.569], [10.604, 7.564, 1.999], [10.587, 7.871, 9.836], [3.169, 3.848, 9.371], [3.607, 0.855, 6.357], [5.222, 2.318, 9.421], [1.803, 5.929, 6.19], [4.113, 2.278, 4.001], [10.172, 0.534, 9.26], [0.095, 8.507, 5.041], [4.758, 7.999, 8.762], [5.827, 10.034, 5.815], [1.552, 1.718, 2.246], [1.581, 1.57, 7.921], [1.109, 0.266, 4.675], [10.614, 0.464, 6.666], [3.775, 3.717, 1.075], [8.92, 9.369, 6.57], [6.308, 1.972, 6.266], [1.884, 6.479, 8.97], [5.357, 10.813, 0.363], [4.937, 5.888, 10.688], [3.01, 6.831, 1.39], [1.265, 3.565, 4.714], [2.609, 9.251, 10.637], [9.79, 3.175, 4.922], [7.816, 0.429, 0.95], [10.323, 6.67, 7.299], [0.267, 2.694, 10.517], [7.105, 7.187, 6.266], [7.761, 7.427, 3.353], [1.927, 6.802, 3.752], [9.086, 4.386, 2.341], [6.71, 10.016, 3.045], [6.276, 3.152, 0.676]], "Sn": [[2.764, 5.055, 7.789], [5.108, 0.736, 4.886], [8.779, 7.354, 10.576], [7.951, 2.581, 5.249], [6.599, 1.329, 10.647], [8.076, 5.537, 3.631], [8.129, 0.477, 2.941], [1.734, 0.003, 6.576], [3.512, 1.925, 8.352], [10.766, 2.362, 8.51], [2.032, 2.807, 0.62], [10.153, 10.311, 5.081]]}}, "structure_relaxed_by_dft": {"cubic_cell_side_angstrom": 10.932, "positions_angstrom": {"Ga": [[3.5, 6.321, 5.083], [10.914, 6.091, 9.019], [6.531, 9.507, 1.252], [4.903, 4.05, 10.356], [2.507, 5.389, 2.43], [10.852, 9.278, 1.947], [3.031, 3.313, 4.967], [2.188, 0.273, 3.134], [8.647, 7.58, 7.132], [5.806, 6.451, 1.255], [0.116, 7.126, 3.63], [3.693, 10.648, 10.454]], "In": [[1.156, 7.836, 6.688], [3.424, 8.43, 2.758], [6.496, 8.386, 4.617], [5.272, 3.4, 2.647], [8.694, 0.089, 7.694], [10.843, 3.169, 3.089], [9.75, 1.213, 0.292], [4.456, 9.387, 7.278], [6.022, 6.481, 8.079], [8.305, 4.238, 0.397], [0.613, 9.706, 9.797], [10.856, 4.689, 5.895], [3.402, 7.348, 10.33], [6.934, 2.789, 8.091]], "O": [[9.602, 10.001, 3.139], [5.215, 8.201, 1.392], [3.659, 4.804, 3.927], [8.904, 2.428, 7.387], [4.556, 7.608, 4.307], [4.249, 6.051, 6.863], [2.777, 9.106, 6.057], [6.679, 1.893, 3.557], [0.453, 4.237, 7.941], [9.664, 5.46, 10.188], [8.471, 0.602, 4.949], [7.864, 7.389, 8.803], [1.132, 9.513, 7.887], [6.274, 4.567, 8.841], [1.146, 4.337, 1.745], [8.053, 8.973, 0.409], [3.4, 3.406, 6.804], [3.944, 10.87, 8.63], [6.121, 5.267, 2.644], [9.984, 5.857, 4.415], [7.276, 4.453, 5.077], [10.861, 10.449, 0.592], [7.033, 0.607, 8.752], [3.907, 10.565, 3.484], [2.823, 1.363, 10.416], [9.592, 1.716, 2.304], [8.324, 2.544, 10.147], [1.687, 9.534, 2.486], [7.503, 6.141, 0.589], [10.536, 7.499, 1.911], [10.549, 7.876, 9.776], [3.13, 3.842, 9.39], [3.579, 0.874, 6.294], [5.194, 2.323, 9.373], [1.818, 5.903, 6.167], [4.093, 2.227, 3.949], [10.122, 0.524, 9.216], [0.091, 8.453, 4.987], [4.742, 8.02, 8.781], [5.815, 10.006, 5.82], [1.56, 1.727, 2.206], [1.565, 1.563, 7.88], [1.077, 0.28, 4.63], [10.583, 0.413, 6.646], [3.733, 3.786, 1.127], [8.87, 9.314, 6.52], [6.276, 1.971, 6.227], [1.873, 6.473, 8.957], [5.326, 10.802, 0.368], [4.931, 5.902, 10.597], [3.055, 6.787, 1.384], [1.276, 3.548, 4.699], [2.562, 9.236, 10.627], [9.771, 3.151, 4.916], [7.779, 0.445, 0.949], [10.29, 6.622, 7.253], [0.257, 2.694, 10.462], [7.044, 7.152, 6.299], [7.775, 7.439, 3.367], [1.959, 6.754, 3.718], [9.021, 4.334, 2.326], [6.661, 10.024, 3.077], [6.224, 3.143, 0.678]], "Sn": [[2.738, 5.036, 7.793], [5.094, 0.697, 4.836], [8.795, 7.343, 10.615], [7.923, 2.588, 5.222], [6.567, 1.334, 10.599], [8.048, 5.534, 3.597], [8.108, 0.489, 2.934], [1.734, 10.928, 6.519], [3.491, 1.914, 8.325], [10.729, 2.355, 8.47], [2.018, 2.838, 0.59], [10.111, 10.252, 5.045]]}}, "run_times": ["r²SCAN response to a field in our DFT code, 4 runs (101 atoms): 28 to 38 s each on one H100."]}